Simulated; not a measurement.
{"formula": "HfTeS4", "space_group": "P2/m", "property": "Bader charges", "method": {"name": "r²SCAN+rVV10, with Bader's analysis of the density", "program": "our DFT code", "known_error": "In our tests on over 100 crystals, our DFT code's and VASP's mean charges of an element differed by 0.01 e in the median, and by about 0.3 e at most, in perchlorates, where our DFT code's match a calculation with all the electrons."}, "notes": ["Sites are numbered by element in the order of the structure's list, and are given only where an element's atoms differ by 0.05 e or more.", "A Bader charge is not an oxidation state: in a salt it's usually smaller, and in an alloy it also counts how the atoms share the space.", "Our own script averages the atoms' charges, and gives any maximum of the density on a bond between two like atoms of a non-metal or metalloid to those atoms.", "The values leave out spin–orbit coupling.", "The remaining notes are on the crystal's structure and ground state.", "The gap in r²SCAN+rVV10 is typically 20 to 30% too narrow, by our tests."], "structure": {"cell": {"a": 6.539, "b": 3.701, "c": 5.867, "beta": 90.68}, "sites": [["Hf", "1a", 0, 0, 0], ["Te", "1e", 0.5, 0.5, 0], ["S", "2m", 0.3213, 0, 0.2512], ["S", "2n", 0.1575, 0.5, 0.7565]], "relaxed_in": "r²SCAN+rVV10", "starting_structure": "a calculated one from the Alexandria database"}, "values": {"mean_charges_e": {"Hf": 2.23, "Te": 1.31, "S": -0.88}, "charges_of_unlike_sites_e": {"S1": -0.8, "S2": -0.97}, "mean_basin_volumes_Å3": {"Hf": 12.4, "Te": 18.9, "S": 27.7}}, "ground_state": {"method": "r²SCAN+rVV10", "program": "our DFT code", "energy_above_hull_meV_per_atom": 72, "magnetic_order": "none"}, "run_times": {"this_property": ["Our DFT code, r²SCAN+rVV10 single point with Bader charges (6 atoms, 280 k-points): 15 s on 4 vCPUs (AMD EPYC)."]}}